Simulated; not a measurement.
{"formula": "V12MoAu3", "space_group": "Pmmm", "property": "a calculation that gave no result", "of": {"calculation": "magnetocrystalline anisotropy", "settings": {"functional": "r2SCAN", "self-consistent": false}}, "method": {"name": "magnetocrystalline anisotropy, for the crystal as relaxed in r²SCAN", "program": "dft"}, "notes": ["The remaining notes are on the crystal's structure and ground state.", "r²SCAN can give a metal moments that are too large, or that the real one lacks, and can choose the wrong order."], "caution": "The crystal's structure or ground state is in some doubt; see the notes after the results.", "structure": {"cell": {"a": 4.853, "b": 4.853, "c": 9.692}, "sites": [["V", "2m", 0, 0.2562, 0], ["V", "2n", 0, 0.2493, 0.5], ["V", "2s", 0.5, 0, 0.1238], ["V", "2s", 0.5, 0, 0.3751], ["V", "4x", 0.2547, 0.5, 0.2445], ["Mo", "1f", 0.5, 0.5, 0], ["Au", "1h", 0.5, 0.5, 0.5], ["Au", "2q", 0, 0, 0.2485]], "relaxed_in": "r²SCAN", "starting_structure": "a calculated one from the Alexandria database"}, "ground_state": {"method": "r²SCAN", "program": "dft", "energy_above_hull_meV_per_atom": 22, "magnetic_order": "antiferromagnetic"}, "notes_on_the_results": {"notes": ["The anisotropy is not settled, since the spins' response to spin–orbit coupling comes out unstable. An unstable response may be the method's fault, or the calculated collinear order may be no minimum.", "The remaining notes are on the crystal's structure and ground state.", "In its magnetic order, a distortion shifts atoms by up to 0.01 Å, which is averaged out in the structure that is given."]}, "run_times": {"this_calculation": ["r²SCAN single point with force-theorem magnetic anisotropy, stopped by an error, 3 runs (16 atoms, 160 k-points, spin-polarised): 8.8 to 11 min each on 16 vCPUs (Intel Xeon), summing to 29 min."]}}